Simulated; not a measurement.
{"formula": "Ga4AlSb5", "space_group": "R3m", "property": "point defect", "of": {"defect": "Sb on Al's site"}, "method": {"name": "HSE06 supercell at one k-point, with the atoms held where r²SCAN+rVV10 left them after a search in PBEsol, and corrected for its size", "program": "VASP 6.6.1, with our DFT code for the band gap and the permittivities, and pydefect 0.10.1 for the correction", "known_error": "This sort of defect wasn't checked systematically, but donors' levels deeper than 0.1 eV were 0.3 eV from measured ones on average, and anion vacancies' 0.5 eV."}, "notes": ["Charges from +2 to 0 were calculated, in a supercell of 70 atoms whose images lie 11.4 Å apart. There, at one mean-value k-point, away from Γ, VASP relaxed twelve defect structures with PBEsol, and then, with r²SCAN+rVV10, the best at each charge that the defect held. A relaxation stops, often at its first step in the second functional, once it is predicted to gain under 4 meV more in the first or 8 meV in the second, and that gain is counted. One that runs out of steps may have up to 50 meV left. The size correction (after Kumagai and Oba) uses a static permittivity of 15.0 to 15.2 by axis.", "Only the nearest neighbours are listed, so longer bonds may be left out.", "The remaining notes are on the crystal's structure and ground state.", "Without spin–orbit coupling, a narrow gap in r²SCAN+rVV10 of a compound of Sb, Te, Hg or Tl can be too wide as well as too narrow.", "With spin–orbit coupling a gap in r²SCAN+rVV10 is usually too narrow, so it needn't be nearer the real one than the gap without."], "caution": "Some of these results are doubtful; see the notes after them.", "structure": {"cell": {"a": 4.325, "c": 52.961}, "sites": [["Ga", "3a", 0, 0, 0], ["Ga", "3a", 0, 0, 0.2004], ["Ga", "3a", 0, 0, 0.3998], ["Ga", "3a", 0, 0, 0.6002], ["Al", "3a", 0, 0, 0.8], ["Sb", "3a", 0, 0, 0.0499], ["Sb", "3a", 0, 0, 0.2503], ["Sb", "3a", 0, 0, 0.4498], ["Sb", "3a", 0, 0, 0.6501], ["Sb", "3a", 0, 0, 0.8504]], "relaxed_in": "r²SCAN+rVV10", "starting_structure": "a guess, made by putting other elements into another crystal's structure, and relaxing or resizing it with learned potentials"}, "values": {"host_band_gap_eV": 0.96, "stable_charges": [2, 1, 0], "further_charges_may_be_stable": true, "transition_levels": [{"charges": "+2/+1", "above_valence_band_eV": 0.35, "below_conduction_band_eV": 0.62}, {"charges": "+1/0", "above_valence_band_eV": 0.9, "below_conduction_band_eV": 0.06}]}, "ground_state": {"method": "r²SCAN+rVV10", "program": "our DFT code", "energy_above_hull_meV_per_atom": 1, "magnetic_order": "none"}, "notes_on_the_results": {"notes": ["VASP then ran HSE06 on three of the defect's structures and on the perfect cell, with the atoms held. Those are the states that were stable in r²SCAN or might become so, and the hybrid hasn't tested any other charge. The valence-band top is the perfect cell's highest level, moved by r²SCAN's step from its k-point to the true top, and the gap of 1.0 eV is HSE06's by our DFT code. These values leave out spin–orbit coupling, which narrows the ground state's gap by 0.21 eV.", "As the Fermi level rises through the gap, the defect's charge goes from +2 to +1, then 0. (+2/+1) lies 0.35 eV above the valence-band top and 0.62 eV below the conduction-band bottom. (+1/0) lies 0.90 eV above the valence-band top and 0.06 eV below the conduction-band bottom. No negative state was found to be stable in the gap.", "Counting from the valence-band top, the study from r²SCAN+rVV10's energies, in the same gap, has (+2/+1) at 0.21 eV; (+1/0) at 0.79 eV.", "At a charge of +2, it has 4 Sb at 2.82 to 2.86 Å, where Al had 4 Sb at 2.66 Å. At a charge of +1, with one unpaired electron and 77% of the atoms' spin on five Sb, it has 4 Sb at 2.86 to 2.89 Å, where Al had 4 Sb at 2.66 Å. At a charge of 0, it has 3 Sb at 2.80 to 2.82 Å, 2 Al at 3.26 Å and 1 Ga at 3.34 Å, where Al had 4 Sb at 2.66 Å (of which 1 Sb is now 3.86 Å away), and lies 1.6 Å off the site.", "No run was made at a negative charge, since the search stops where PBEsol shows no level of the defect's own for more electrons, so such a state isn't ruled out. Not every starting structure settled in the search for a distortion that traps an electron at a charge of +2, so a lower state at a charge of +1 may have been missed."]}, "run_times": {"this_property": ["Our DFT code, r²SCAN single point, 2 runs (10 atoms): 9 s (49 k-points) and 15 s (169 k-points) on 4 vCPUs (AMD EPYC).", "Our DFT code, r²SCAN single point with band energies, 3 runs (10 atoms, 100 k-points): from 14 s (bands at 7 k-points) to 27 s (bands at 55 k-points) on 4 vCPUs (AMD EPYC), summing to 57 s.", "Our DFT code, HSE06 single point with band energies (10 atoms, 64 k-points, bands at 2 k-points): 2.0 min on 16 vCPUs (AMD EPYC).", "Our DFT code, r²SCAN DFPT Γ-point phonons, permittivity and Born charges with their ground state (10 atoms, 169 k-points, further k-points of its own for the field's response): 4.4 min on 16 vCPUs (AMD EPYC).", "pydefect, finite-size charge corrections, 11 runs: 2 to 3 s each on 4 vCPUs (AMD EPYC), summing to 28 s.", "Its runs, timed or not, include those on the perfect crystal, and the semilocal search for the defect's structures."]}}